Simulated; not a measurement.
{"formula": "Ti4GaN2", "space_group": "Cmcm", "property": "phonon-limited electrical resistivity", "method": {"name": "Harmonic phonons and their coupling to the electrons by linear response in r²SCAN, without spin–orbit coupling, and then the Boltzmann equation, whose result our own script scales to the converged plasma energy", "program": "dft", "known_error": "In our tests it gave 0.35 to 1.6 times the measured resistivities of 37 compounds, and typically 0.85 times."}, "notes": ["The mesh of phonons stands for a supercell 14 Å wide. The electrons' smearing of 0.4 eV, with which the phonons were calculated, can hide a weak charge-density wave. For the sums over the Fermi surface, the phonons and their coupling were interpolated onto a much denser mesh.", "The resistivity that is given without an axis is the inverse of the conductivity's mean over directions, the mean free path is a mean too, and the plasma energy a root mean square.", "In our tests on 20 superconductors, λ in r²SCAN was typically 1.5 times the value inferred from experiment."], "caution": "Some of these results are doubtful; see the notes after them.", "values": {"resistivity_300K_microohm_cm": 36, "resistivity_by_axis_300K_microohm_cm": {"a": 19, "b": 77, "c": 53}, "resistivity_rise_300K_percent_per_K": 0.43, "resistivity_77K_microohm_cm": 2.9, "resistivity_of_8nm_wire_along_best_of_three_axes_300K_microohm_cm": 26, "current_weighted_mean_free_path_300K_nm": 5.4, "drude_lifetime_300K_fs": 15, "electronic_thermal_conductivity_by_wiedemann_franz_300K_W_per_m_K": 21, "plasma_energy_eV": 3.1, "plasma_energy_by_axis_eV": {"a": 4.3, "b": 2.0, "c": 2.4}, "root_mean_square_fermi_speed_1e6_m_per_s": 0.31, "states_of_both_spins_at_fermi_level_per_eV_per_atom": 0.45, "electron_phonon_coupling_lambda": 0.31, "transport_electron_phonon_coupling": 0.34, "phonon_energy_below_which_half_of_the_transport_coupling_lies_meV": 31, "phonon_energy_below_which_half_of_the_resistivity_at_77K_lies_meV": 20}, "structure": {"cell": {"a": 3.114, "b": 10.336, "c": 10.742}, "sites": [["Ti", "4a", 0, 0, 0], ["Ti", "4c", 0, 0.4131, 0.25], ["Ti", "8f", 0, 0.2585, 0.6031], ["Ga", "4c", 0, 0.109, 0.25], ["N", "8f", 0, 0.366, 0.0604]], "relaxed_in": "r²SCAN", "starting_structure": "a calculated one from the Alexandria database"}, "ground_state": {"method": "r²SCAN", "program": "dft", "energy_above_hull_meV_per_atom": 31, "magnetic_order": "none"}, "notes_on_the_results": {"notes": ["In μΩ cm, the resistivity is 1207 times the transport coupling, λ_tr, over the square of the plasma energy in eV, times 0.85 for how fully 300 K excites the phonons, and times 0.96 for the rest: the current favours the states that scatter least, and the bands change within kT of the Fermi level. The rise with temperature and the value at 77 K are by Ziman's formula, which at 77 K lay 10 to 80% above the full Boltzmann equation in our tests.", "The wire is a square one along a, the best of three directions at right angles, whose walls scatter every electron diffusely. Wires in other directions may differ: in our two tests on cubic metals, they gave up to 7% more in NiAl, and about twice as much in ReO₃.", "The mean free path isn't scaled to the converged plasma energy, and its convergence with the mesh for the Fermi surface wasn't checked. With an eighth of the points on the mesh for the Fermi surface, the resistivity comes out within 1%, and the wire's differs by 1%. The full mesh's density of states is within 3% of the converged one. The phonons' own mesh wasn't refined. At q = (0, 0, 0.5), q = (0, 1, 0.5) and q = (0.5, 0.5, 0) in the reciprocal axes of the cell that is given, where a distortion would double the primitive cell, the phonons are merely interpolated, so an instability there could be missed."]}, "run_times": {"this_property": ["r²SCAN single point, 2 runs (14 atoms): 13 s (80 k-points) and 17 s (576 k-points) on 4 vCPUs.", "r²SCAN relaxation (14 atoms, 240 k-points, 3 steps): 15 s on 4 vCPUs (Intel Xeon 6975P-C).", "r²SCAN DFPT electron–phonon coupling with its ground state, Boltzmann resistivity and Eliashberg equations (14 atoms, 96 k-points, 12-point q-mesh, 2,592-point fine k- and q-mesh): 10 h on 60 vCPUs (Intel Xeon).", "Together these used 619 vCPU-hours."]}}